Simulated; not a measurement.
{"formula": "CuInTe2", "space_group": "I-42d", "property": "relaxed structure and ground state", "method": {"name": "BLYP", "program": "dft", "in_general": "The crystal is relaxed with density functional theory in a plane-wave PAW code, using BLYP, a GGA functional, with spin. DFT starts from a learned potential's guess (PET-MAD or PET-OMat) where that lies near the starting structure, and from the starting structure too where the guess goes far. A few collinear magnetic orders are tried wherever a moment survives, and the relaxation keeps the starting symmetry unless such an order lowers it. All this is at 0 K, for perfectly ordered crystals, without zero-point energy, spin–orbit coupling, a Hubbard U or long-range dispersion forces."}, "structure": {"cell": {"a": 6.444, "c": 12.945}, "sites": [["Cu", "4a", 0, 0, 0], ["In", "4b", 0, 0, 0.5], ["Te", "8d", 0.2169, 0.25, 0.125]], "relaxed_in": "BLYP", "starting_structure": "a measured one from the Crystallography Open Database", "before_relaxation": {"space_group": "I-42d", "cell": {"a": 6.167, "c": 12.34}, "sites": [["Cu", "4a", 0, 0, 0], ["In", "4b", 0, 0, 0.5], ["Te", "8d", 0.225, 0.25, 0.125]]}}, "values": {"volume_Å3_per_atom": 33.59, "density_g_per_cm3": 5.36, "formation_energy_eV_per_atom": -0.351, "band_gap_eV": 0.0, "magnetic_order": "none"}, "measured": ["Measured at an unlisted temperature: a = 6.167 Å and c = 12.340 Å (Hahn et al., Zeitschrift für anorganische und allgemeine Chemie 271, 153, 1953; COD 1542207). The relaxed volume is 14.5% larger. In the measured cell, the relaxed fractional coordinates put every atom within 0.05 Å of its measured place."], "notes_on_the_results": {"notes": ["Relaxed CuInTe₂: space group I-42d, 8 atoms in the primitive cell, 33.59 Å³ per atom, 5.36 g/cm³", "Neighbours: Cu has 4 Te at 2.68 Å [CuTe₄ tetrahedron]. In has 4 Te at 2.92 Å [InTe₄ tetrahedron]. Te has 2 Cu at 2.68 Å and 2 In at 2.92 Å.", "Formation energy: −0.351 eV per atom, from fcc Cu (space group Fm-3m), tetragonal In (space group I4/mmm) and trigonal Te (space group P3_121).", "Magnetism: no moments. No lower state came from starting with parallel spins.", "Band gap (BLYP): none, or under 0.05 eV, as the valence and conduction bands touch or nearly do. The density of states at the Fermi level, averaged over about 0.1 eV, is under 0.02 per eV per atom."]}, "run_times": {"this_calculation": ["BLYP single point, 5 runs (8 atoms): from 7 s (147 k-points, light settings) to 28 s (147 k-points, spin-polarised, light settings) on 4 vCPUs (Intel Xeon), summing to 77 s.", "BLYP relaxation (8 atoms, 147 k-points, 7 steps): 68 s on 4 vCPUs (Intel Xeon).", "BLYP single point with band energies, 2 runs (8 atoms, 200 k-points): 11 s (bands at 3 k-points) and 35 s (bands at 90 k-points) on 4 vCPUs (Intel Xeon).", "BLYP single point with band energies (8 atoms, 200 k-points, bands at 278 k-points): 25 s on 16 vCPUs (Intel Xeon).", "Together these used 19 vCPU-minutes."]}}